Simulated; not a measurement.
{"formula": "Na2CuHgF6", "space_group": "P2_1/c", "property": "magnetic ordering temperature, exchange couplings and magnons", "method": {"name": "r²SCAN+U (U = 3 eV on Cu) fit to collinear orders' energies, with a classical Monte Carlo", "program": "The DFT code and UppASD 6.0.2", "known_error": "Our tests had too few crystals with such spins to give its error."}, "notes": ["These values belong to the calculated collinear order, which may well not be the real one, and another order would have others.", "The couplings are from the energies of collinear orders, with the relaxed crystal held. 17 runs were made, in cells of up to 40 atoms. The k-meshes have 16 to 36 points.", "The Curie–Weiss temperature is much rougher than an ordering temperature, and can have the wrong sign where couplings compete.", "With the same couplings, quantum spins S would have mean-field and Curie–Weiss temperatures (S + 1)/S times as large as these classical ones.", "With a U the couplings and magnons may still be too strong. Classical spins order too low, which can hide that in the temperature.", "The values leave out spin–orbit coupling.", "The remaining notes are on the crystal's structure and ground state.", "In our tests on five chlorides and bromides, the gap in r²SCAN with a U was up to 1.5 eV too narrow. We have tested no fluoride, whose gap may be several eV too narrow.", "r²SCAN+U can choose the wrong magnetic order, or give one to a crystal that really has none."], "caution": "Some of these results are doubtful; see the notes after them.", "values": {"neel_temperature_K": null}, "structure": {"cell": {"a": 5.661, "b": 5.724, "c": 9.574, "beta": 120.61}, "sites": [["Na", "4e", 0.202, 0.066, 0.7271], ["Cu", "2a", 0, 0, 0], ["Hg", "2d", 0.5, 0, 0.5], ["F", "4e", 0.0942, 0.2122, 0.4406], ["F", "4e", 0.1828, 0.6705, 0.4111], ["F", "4e", 0.4055, 0.0741, 0.2585]], "relaxed_in": "r²SCAN+U (U = 3 eV on Cu)", "starting_structure": "a calculated one from the Alexandria database"}, "ground_state": {"method": "r²SCAN+U", "program": "dft", "energy_above_hull_meV_per_atom": 29, "magnetic_order": "antiferromagnetic", "kind_of_order_is_decided_in_this_method": false}, "notes_on_the_results": {"notes": ["Without a U, this fit gave KCuF₃ five times its measured temperature, so with spins on Cu none of the figures below is given as a value.", "They are fitted to E = −Σ J e·e over pairs of unit vectors, so a positive J favours parallel spins. There are 6 couplings, out to 8.3 Å, which take in those of longer bonds. The fit has no separate term for one bond within that reach, at 8.05 Å, so its coupling is either missing or taken in by others. The fit misses the energies by 0.00 meV per spin, where those energies span 0.59 meV per spin. The spins are Cu 1.0 μB, by the orders' net moments.", "The chief couplings in meV, each with the first atom's number of such neighbours and how their spins lie: Cu–Cu +0.04 (4 at 5.58 Å, half opposed), −0.02 (2 at 5.66 Å, opposed), −0.20 (2 at 5.72 Å, opposed), +0.03 (4 at 5.96 Å, half opposed), −0.01 (2 at 8.05 Å, parallel), 0.00 (2 at 8.28 Å, parallel).", "All of one atom's couplings add up to: Cu +0.41 meV. In such a sum each counts as positive where it favours this order. In the model, parallel spins lie 0.29 meV per spin above this order, with the structure held.", "Cooled in UppASD, the model ends in a spiral or canted state, under 0.01 meV per spin below this order. That gain is 1.2% of the cooled state's energy. In that state the Cu–Cu pairs at 5.58 Å that are opposed in this order have a mean cosine of −0.18, and the Cu–Cu pairs at 5.66 Å that are opposed in this order have a mean cosine of +0.40.", "In a classical Monte Carlo (UppASD) the cooled state orders at 0.21 K, against 1.6 K in mean field. That state isn't the collinear order that was calculated. In one direction the order has next to no stiffness, so the Monte Carlo's figure depends much on the shape of the sample that was simulated, and isn't given as a value. The Curie–Weiss temperature is −0.67 K for these classical spins.", "The remaining notes are on the crystal's structure and ground state.", "The magnetic order is undecided, since the lowest states are too close to rank with confidence."]}, "run_times": {"this_property": ["r²SCAN+U single point, 16 runs (spin-polarised): from 11 s to 39 s (both of those: 40 atoms, 16 k-points) on 16 vCPUs (Intel Xeon), summing to 6.6 min.", "r²SCAN+U single point (20 atoms, 36 k-points, spin-polarised): 23 s on 4 vCPUs (Intel Xeon).", "UppASD, classical Heisenberg Monte Carlo temperature scan with the model's ground state (4 spins and 32 couplings per cell, supercells of some thousands of spins): 2.9 min on 16 vCPUs (AMD EPYC).", "Together these used 2.5 vCPU-hours."]}}